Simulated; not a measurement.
{"formula": "Na2UNp2Se6", "space_group": "C2/m", "property": "band gap", "method": {"name": "HSE06, without phonons or spin–orbit coupling", "program": "dft", "known_error": "We have no test on such magnets, and in our tests on four magnetic dioxides of actinides HSE06 missed the measured gap by 0.3 eV on average."}, "notes": ["The least direct gap is taken within one spin.", "Spin–orbit coupling, which is left out, splits a partly filled f shell, and may change this gap markedly.", "Coordinates of k are in the reciprocal axes of the conventional cell.", "The remaining notes are on the crystal's structure and ground state.", "A partly filled 5f shell has several states in r²SCAN, and a calculation can end in one that is up to 0.1 eV per atom above the lowest, with another gap and another ranking of the magnetic orders.", "The ground state's moments on uranium and neptunium are the spins alone, without the orbital moments that spin–orbit coupling brings. The real moments on uranium and neptunium, and their order, may be quite different, or they may vanish.", "r²SCAN puts the filled 5f levels of uranium and neptunium too high and the empty ones too low, so the real gap may be much wider than r²SCAN's.", "r²SCAN+rVV10 can choose the wrong magnetic order, or give one to a crystal that really has none."], "caution": "The crystal's structure or ground state is in some doubt; see the notes after the results.", "values": {"band_gap_eV": 1.34, "gap_type": "indirect", "valence_top_at": "Γ", "conduction_bottom_at": "zone-boundary point k = (0, 1, 0.5)", "least_direct_gap_eV": 1.7, "least_direct_gap_at": "zone-boundary point k = (0, 1, 0.5)", "band_gap_with_spin_orbit_eV": null}, "structure": {"cell": {"a": 7.304, "b": 12.624, "c": 7.208, "beta": 109.7}, "sites": [["Na", "4g", 0, 0.1689, 0], ["U", "2c", 0, 0, 0.5], ["Np", "4h", 0, 0.3343, 0.5], ["Se", "4i", 0.2451, 0, 0.2665], ["Se", "8j", 0.2407, 0.1649, 0.7334]], "relaxed_in": "r²SCAN+rVV10", "starting_structure": "a calculated one from the Alexandria database"}, "ground_state": {"method": "r²SCAN+rVV10", "program": "dft", "energy_above_hull_meV_per_atom": 20, "band_gap_eV": 0.17, "band_gap_with_spin_orbit_eV": 0.14, "magnetic_order": "ferromagnetic", "kind_of_order_is_decided_in_this_method": false}, "notes_on_the_results": {"notes": ["Both edges belong to the majority spin.", "HSE06 with spin–orbit coupling isn't set up here for magnets. The change that the coupling makes in r²SCAN+rVV10 would leave a gap of 1.31 eV, but what it does to this partly filled shell there needn't hold in HSE06.", "The remaining notes are on the crystal's structure and ground state.", "The magnetic order is undecided, since an order that lay near or below parallel spins in rougher runs has no final run on this structure.", "A distortion to a lower symmetry strains the crystal by up to 0.2% and shifts atoms by up to 0.01 Å, which is averaged out in the structure that is given."]}, "run_times": {"this_property": ["HSE06 single point with band energies, 2 runs (11 atoms, 3×3×3 k-mesh, bands at 11 k-points, spin-polarised): 52 to 66 min each on 16 vCPUs (Intel Xeon).", "PBEsol+U single point, 2 runs (11 atoms, 8 k-points, spin-polarised): 30 s to 5.8 min each on 4 vCPUs (Intel Xeon).", "PBEsol+U search for the lowest filling of the orbitals (11 atoms, 8 k-points, spin-polarised, light settings): 4.1 min on 4 vCPUs (Intel Xeon).", "Together these used 32 vCPU-hours."]}}